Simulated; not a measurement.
{"formula": "Pd2CuBi", "space_group": "P4/mmm", "property": "relaxed structure and formation energy", "method": {"name": "r²SCAN", "program": "dft", "known_error": "On compounds other than oxides and halides in our tests, it missed measured formation enthalpies by 0.06 eV per atom and volumes by 1.6% on average. Its competing phases and elements may have used any of our builds. Put on one zero, their energies agreed within 0.13 meV per atom in nine of ten, but about one magnetic run in fifty ended in another state."}, "notes": ["The values with spin–orbit coupling rest on a further run, with no atom moved. All the others leave it out. In our tests on four compounds of Pb, formation energies lay 0.12 eV per atom below measured enthalpies on average without the coupling, and 0.03 below with it.", "The hull is built from a list of measured and predicted phases of these elements, in the same method. Most of those were relaxed by a learned potential and then loosely by DFT, which in a few left the potential's cell as it was.", "In our tests the cohesive energies of 22 transition metals missed by 0.4 eV per atom on average, and a compound carries its elements' errors in proportion.", "Without spin–orbit coupling, which lowers free atoms of Tl, Pb, Bi and Po, the cohesive energy is too high.", "The states at the Fermi level are averaged over about 0.1 eV.", "The formation energy is relative to fcc Pd (ferromagnetic in r²SCAN, unlike the real metal; the moments lower that metal by about 10 meV per Pd atom), fcc Cu and rhombohedral Bi.", "Our list of phases has no other structure of this formula, so none was compared."], "values": {"formation_energy_eV_per_atom": -0.082, "energy_above_hull_meV_per_atom": 135, "cohesive_energy_eV_per_atom": 3.68, "band_gap_eV": 0.0, "states_at_fermi_level_per_eV_per_atom": 0.33, "unenhanced_sommerfeld_coefficient_mJ_per_K2_per_mol_of_atoms": 0.77, "density_g_per_cm3": 11.83, "volume_Å3_per_atom": 17.03, "magnetic_order": "none", "formation_energy_with_spin_orbit_eV_per_atom": -0.037, "band_gap_with_spin_orbit_eV": 0.0, "states_at_fermi_level_with_spin_orbit_per_eV_per_atom": 0.34, "dimensions_of_bonding": 3, "is_polar": false, "nearest_neighbours_Å": {"Pd–Cu": 2.67, "Pd–Bi": 2.95}, "neighbours": {"Pd": "4 Cu at 2.67 Å, 5 Pd (1 at 2.76 and 4 at 3.24 Å) and 4 Bi at 2.95 Å", "Cu": "8 Pd at 2.67 Å, 4 Cu at 3.24 Å and 2 Bi at 3.25 Å", "Bi": "8 Pd at 2.95 Å, 4 Bi at 3.24 Å and 2 Cu at 3.25 Å"}, "lowest_mixture_of_other_formulas": [{"formula": "Pd5Bi2", "space_group": "C2/m", "share_of_atoms": 0.389, "formation_energy_eV_per_atom": -0.256, "structure_is_from": "the Materials Project"}, {"formula": "PdCu3", "space_group": "P4/mmm", "share_of_atoms": 0.333, "formation_energy_eV_per_atom": -0.102, "structure_is_from": "the Materials Project"}, {"formula": "PdBi", "space_group": "P6_3/mmc", "share_of_atoms": 0.278, "formation_energy_eV_per_atom": -0.298, "structure_is_from": "the Materials Project"}], "energy_above_that_mixture_meV_per_atom": 135}, "structure": {"cell": {"a": 3.239, "c": 6.492}, "sites": [["Pd", "2g", 0, 0, 0.2124], ["Cu", "1c", 0.5, 0.5, 0], ["Bi", "1d", 0.5, 0.5, 0.5]], "relaxed_in": "r²SCAN", "before_relaxation": {"source": "a calculated one from the Alexandria database", "space_group": "P4/mmm", "cell": {"a": 3.329, "c": 6.357}, "sites": [["Pd", "2g", 0, 0, 0.2166], ["Cu", "1c", 0.5, 0.5, 0], ["Bi", "1d", 0.5, 0.5, 0.5]]}}, "notes_on_the_results": {"notes": ["DFT reaches this structure both by itself and after a learned potential has taken the relaxation's first steps. No distortion of lower symmetry was looked for, except any that an order of spins or orbitals brings, so the crystal may be unstable against one.", "No lower state came from starting with parallel spins."]}, "run_times": {"relaxation_and_ground_state": ["The learned potential PET-MAD, first guess at the structure, which DFT may not use (4 atoms): 8 s on 4 vCPUs (AMD EPYC).", "r²SCAN single point, 5 runs (4 atoms): from 6 s (486 k-points, light settings) to 16 s (128 k-points, spin-polarised) on 4 vCPUs (Intel Xeon), summing to 47 s.", "r²SCAN relaxation, 3 runs (4 atoms): from 8 s (192 k-points, 5 steps) to 16 s (512 k-points, 7 steps) on 4 vCPUs (Intel Xeon), summing to 33 s.", "r²SCAN relaxation (4 atoms, 3,150 k-points, 8 steps): 13 s on 16 vCPUs (Intel Xeon).", "r²SCAN single point with band energies (4 atoms, 648 k-points, bands at 269 k-points): 13 s on 4 vCPUs (Intel Xeon).", "r²SCAN single point with density of states (4 atoms, 2,000 k-points): 18 s on 4 vCPUs (Intel Xeon).", "r²SCAN+SOC single point with density of states (4 atoms, 2,000 k-points): 15 s on 16 vCPUs (Intel Xeon).", "Together these used 15 vCPU-minutes."]}}